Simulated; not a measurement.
{"formula": "WO(P2O7)", "space_group": "Pnma", "property": "band gap under pressure", "method": {"name": "r²SCAN+rVV10, from cells of slightly less and more volume with the shape and atoms relaxed, at 0 K", "program": "dft", "known_error": "In our tests of r²SCAN on nine mostly stiff crystals without moments, the gap's dE/d ln V was on average 1.0 eV from the measured one and its dE/dP 7 meV per GPa, though a soft crystal's error per GPa can be many times that."}, "notes": ["Its molecules, chains or layers are only weakly bound to one another, so the modulus, and any slope per GPa, is rough.", "The slopes leave out spin–orbit coupling, which can change them.", "The remaining notes are on the crystal's structure and ground state.", "A real form can lie above another if it is made at high pressure or temperature. DFT can also misrank two forms, as r²SCAN puts rutile above anatase, and hcp Co above bcc.", "The gap in r²SCAN+rVV10 is typically 20 to 30% too narrow, by our tests."], "caution": "Some of these results are doubtful; see the notes after them.", "structure": {"cell": {"a": 16.354, "b": 5.164, "c": 6.64}, "sites": [["W", "4c", 0.1254, 0.25, 0.1158], ["P", "4c", 0.3333, 0.25, 0.2854], ["P", "4c", 0.4254, 0.25, 0.9001], ["O", "4c", 0.0131, 0.25, 0.6371], ["O", "4c", 0.0243, 0.25, 0.0697], ["O", "4c", 0.2546, 0.25, 0.173], ["O", "4c", 0.4065, 0.25, 0.134], ["O", "8d", 0.1248, 0.5143, 0.318], ["O", "8d", 0.1556, 0.5104, 0.9171]], "relaxed_in": "r²SCAN+rVV10", "starting_structure": "a calculated one from the Materials Project"}, "values": {"gap_slope_with_pressure_meV_per_GPa": 38.9, "gap_slope_with_log_volume_eV": -2.14, "least_direct_gap_slope_with_log_volume_eV": -2.14, "hydrostatic_bulk_modulus_GPa": 54.9}, "ground_state": {"method": "r²SCAN+rVV10", "program": "dft", "energy_above_hull_meV_per_atom": 14, "band_gap_eV": 2.53, "band_gap_with_spin_orbit_eV": 2.51, "magnetic_order": "none"}, "notes_on_the_results": {"notes": ["With 2% less and more volume (steps of 0.02 in ln V), and the shape and atoms relaxed, the pressure changes by +1.20 and −0.99 GPa, which is a bulk modulus of 54.9 GPa. Each 1% of volume changes a by 0.84%, b by 0.09% and c by 0.06%.", "The r²SCAN+rVV10 gap changes by +39 meV when squeezed and by −46 meV when stretched, so dE/d ln V is −2.14 eV and dE/dP is 38.9 meV per GPa.", "The gap stays direct, so the least direct gap has nearly the same slope.", "Its elastic constants didn't settle whether the structure is mechanically stable, and these results are for it with its symmetry kept.", "The remaining notes are on the crystal's structure and ground state.", "The crystal lies 14 meV per atom above another structure of this formula, one from the Materials Project in space group C2/m."]}, "run_times": {"this_property": ["r²SCAN+rVV10 relaxation in a fixed cell, 6 runs (44 atoms, 72 k-points): from 22 s (1 step) to 69 s (7 steps) on 16 vCPUs (AMD EPYC), summing to 5.1 min.", "r²SCAN+rVV10 single point with band energies, 3 runs (44 atoms, 18 k-points, bands at 39 k-points): 15 to 19 s each on 16 vCPUs (AMD EPYC), summing to 51 s.", "Together these used 95 vCPU-minutes."]}}